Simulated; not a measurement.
{"formula": "Zr3Fe2Pd", "space_group": "P4/mmm", "property": "Bader charges", "method": {"name": "r²SCAN, with Bader's analysis of the density", "program": "our DFT code", "known_error": "In our tests on over 100 crystals, our DFT code's and VASP's mean charges of an element differed by 0.01 e in the median, and by about 0.3 e at most, in perchlorates, where our DFT code's match a calculation with all the electrons."}, "notes": ["Sites are numbered by element in the order of the structure's list, and are given only where an element's atoms differ by 0.05 e or more.", "A Bader charge is not an oxidation state: in a salt it's usually smaller, and in an alloy it also counts how the atoms share the space.", "Our own script averages the atoms' charges, and gives any maximum of the density on a bond between two like atoms of a non-metal or metalloid to those atoms.", "Electrons between the atoms, as in an electride, count as an atom's unless the density has a maximum there.", "The remaining notes are on the crystal's structure and ground state.", "r²SCAN puts the magnetic metals Cr, Fe and Co too low in energy beside many of their compounds, so one that has been made can seem unstable, most of all where that element is among its competing phases.", "r²SCAN can give a metal moments that are too large, or that the real one lacks, and can choose the wrong order."], "values": {"mean_charges_e": {"Zr": 1.3, "Fe": -1.24, "Pd": -1.41}, "charges_of_unlike_sites_e": {"Zr1": 1.24, "Zr2": 1.33}, "mean_basin_volumes_Å3": {"Zr": 14.8, "Fe": 18.5, "Pd": 22.2}}, "structure": {"cell": {"a": 3.238, "c": 9.882}, "sites": [["Zr", "1a", 0, 0, 0], ["Zr", "2g", 0, 0, 0.3199], ["Fe", "2h", 0.5, 0.5, 0.1684], ["Pd", "1d", 0.5, 0.5, 0.5]], "relaxed_in": "r²SCAN", "starting_structure": "a calculated one from the Alexandria database"}, "ground_state": {"method": "r²SCAN", "program": "our DFT code", "energy_above_hull_meV_per_atom": 86, "magnetic_order": "antiferromagnetic"}, "run_times": {"this_property": ["Our DFT code, r²SCAN single point with Bader charges (12 atoms, 484 k-points, spin-polarised): 26 s on 16 vCPUs (AMD EPYC)."]}}